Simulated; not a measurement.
{"formula": "Cr3Co5", "space_group": "Cmmm", "property": "magnetic ground state among collinear orders", "method": {"name": "r²SCAN", "program": "dft", "known_error": "On metals of V to Ni other than oxides and halides in our tests, it told rightly whether a magnet has a net moment or is an antiferromagnet in 82 of 96, made strong magnets' net moments 14% too large on average, and gave moments to 13 of 22 that have no magnetic order. Its competing phases and elements may have used any of our builds. Put on one zero, their energies agreed within 0.13 meV per atom in nine of ten, but about one magnetic run in fifty ended in another state."}, "notes": ["The moments are spins alone, and a site's is that within a sphere whose radius is about 0.4 of its atom's shortest bond.", "A label such as Cr1 counts that element's sites, in the structure's order.", "Moments that are too large can reverse the polarisation's sign, as they do in iron.", "r²SCAN puts the magnetic metals Cr, Fe and Co too low in energy beside many of their compounds, so one that has been made can seem unstable, most of all where that element is among its competing phases.", "In our tests r²SCAN made most magnetic metals' net moments too large, a few by over half. A weak moment can be several times too large, and even a large one may not be real.", "r²SCAN's large moments on Cr made several metals' volumes over 5% too large in our tests."], "caution": "Some of these results are doubtful; see the notes after them.", "structure": {"cell": {"a": 7.007, "b": 7.46, "c": 3.557}, "sites": [["Cr", "2a", 0, 0, 0], ["Cr", "4h", 0.245, 0, 0.5], ["Co", "2b", 0.5, 0, 0], ["Co", "4e", 0.25, 0.25, 0], ["Co", "4j", 0, 0.2636, 0.5]], "relaxed_in": "r²SCAN", "starting_structure": "a calculated one from the Alexandria database"}, "values": {"magnetic_order": "ferrimagnetic", "kind_of_order_is_decided_in_this_method": true, "net_moment_μB_per_formula_unit": 4.6, "magnetisation_T": 0.58, "site_moments_μB": {"Cr1": 2.54, "Cr2": -2.74, "Co1": 1.75, "Co2": 1.63, "Co3": 1.64}, "spin_polarisation_at_fermi_level_percent": -81, "list_of_orders": [{"order": "the ground state's order (spins opposed in all of the Cr1–Cr2 pairs at 2.48 Å, none of the Co1–Co3 pairs at 2.50 Å, none of the Co2–Co3 pairs at 2.50 Å, all of the Co3–Cr2 pairs at 2.51 Å and all of the Co1–Cr2 pairs at 2.52 Å)", "energy_meV_per_magnetic_atom": 0}, {"order": "spins opposed in all of the Cr1–Cr2 pairs at 2.48 Å, none of the Co1–Co3 pairs at 2.50 Å, none of the Co2–Co3 pairs at 2.50 Å, none of the Co3–Cr2 pairs at 2.51 Å and none of the Co1–Cr2 pairs at 2.52 Å", "energy_meV_per_magnetic_atom": 99}, {"order": "spins opposed in all of the Cr1–Cr2 pairs at 2.48 Å, half of the Co1–Co3 pairs at 2.50 Å, half of the Co2–Co3 pairs at 2.50 Å, half of the Co3–Cr2 pairs at 2.51 Å and all of the Co1–Cr2 pairs at 2.52 Å (1.1 to 1.8 μB on Co)", "energy_meV_per_magnetic_atom": 105}]}, "ground_state": {"method": "r²SCAN", "program": "dft", "energy_above_hull_meV_per_atom": 173}, "notes_on_the_results": {"notes": ["By their coarse meshes of k-points, the list's energies can be several meV off.", "The polarisation is averaged over about 0.1 eV, and is negative since it favours the minority spin.", "Spins are opposed in all of the Cr1–Cr2 pairs at 2.47 Å and in none of the Co2–Co3 pairs at 2.50 Å.", "This is the lowest state found from 54 collinear starts. The list's distances and energies, per Cr or Co atom, are from rougher runs with fewer k-points, on the structure relaxed from parallel spins. Some spins of a parallel start turned over by themselves, so there is no relaxed parallel state to compare with. The list leaves out further states, from +117 up."]}}